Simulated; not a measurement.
{"about": "The threshold displacement energy is the least kinetic energy that one atom of a crystal has to be given for a defect to be left behind. It decides which ions and electrons damage the crystal in plasma etching, ion implantation and electron microscopy, and it depends strongly on the direction of the kick.", "case": "Sb, bonded to 4 Al, in AlSb (zinc blende structure), kicked in one direction (random direction 4, along [1 0.08 0.09], 55° from pointing at a bonded neighbour)", "series": ["Displacing Sb, bonded to 4 Al, in AlSb (zinc blende structure), as the kick's direction (indexed in cubic axes) changes", "Displacing an atom X, bonded to 4 A, in crystals AX of the zinc blende structure, with the kick's direction fixed (random direction 4, along [1 0.08 0.09], 55° from pointing at a bonded neighbour), as the crystal changes"], "method": "Born–Oppenheimer molecular dynamics in r²SCAN, in VASP (plane waves to 300 eV, the PAW files Al, Sb, one mean-value k-point, no spin, and Gaussian smearing of 0.1 eV), in a cell of 144 atoms at the lattice constants of r²SCAN. One atom of the relaxed crystal is given the kick, and our own velocity Verlet integrator moves the atoms on VASP's forces. Friction on the half of the atoms that lie farthest from the kick stands in for the rest of the crystal. A trajectory ends once every atom is back on a site of its own element, though not necessarily its first one, or once the damage has stopped changing. What is left is then relaxed, and counts as damage if an atom is still out of place and the cell lies over 0.5 eV above the perfect one. The kick is raised in strides of 20%, or more while no atom gets far, and the first stride that leaves damage is halved. Where an atom first went over 1.8 bonds and came back, at under two thirds of the threshold, the kicks 9.5% on either side are tried too.", "limits": "The nuclei are classical and start at rest, with no thermal or zero-point motion, which would blur the threshold. The electrons stay in their lowest state without spin, so excited states and doping play no part. The cell as a whole is neutral, though a vacancy and an interstitial in it can take opposite charges. Damage counts as lasting if it's still there at the end, however small the barrier to its healing, so much of it may not survive at room temperature. A stronger kick doesn't always leave more damage, and a narrow window of damage can be missed between the kicks that were tried, or below them.", "tests_of_the_method": "The cell's size, the friction and the rules for ending a trajectory were tested without DFT, on 180 thresholds in eight classical models of Si, diamond, SiC, GaN, CdTe, quartz and MgO, against longer runs in cells of about 4,000 atoms with no friction, and with the damage relaxed in both. Of the thresholds for any damage, 60% were the same and 86% within 20%, but 8% differed by over a factor of 1.5, and those for a vacancy and an interstitial did about as well. In the same models a search in steps of 9.5% found a lower window of damage in a tenth of the cases, a median 30% lower. The PAW files' errors at short range are from two free atoms' energy in r²SCAN, in VASP at 400 eV, less that with all electrons, in PySCF. Of 24 relaxed vacancy–interstitial pairs that were drawn at random (in Al2O3, AlN, GaAs, Ge, MgO, Si3N4, SiC, SiGe, SiO2), and run for 0.5 ps at about 250 K, 24 lasted. ", "lab_check": "In tetrahedral semiconductors this method passed its check against measurements. It sets r²SCAN's least threshold for a vacancy and an interstitial, over 10 to 16 directions, against one study's least threshold for each atom, as measured by irradiation with electrons: Si in Si, 10.4 against 12.9 eV (−19%, Loferski and Rappaport, Phys. Rev. 111, 432 (1958)); Ge in Ge, 9.52 against 14.5 eV (−34%, Loferski and Rappaport, Phys. Rev. 111, 432 (1958)); C in diamond, 31.1 against 35 eV (−11%, Phys. Rev. B 14, 3690 (1976)); C in SiC (3C), 18 against 21 eV (−14%, Limoge, C. R. Physique 9, 370 (2008)); As in GaAs, 10.4 against 10 eV (+4%, Barry et al., IEEE Trans. Nucl. Sci. 37, 1726 (1990)); P in InP, 10.4 against 8 eV (+30%, Massarani and Bourgoin, Phys. Rev. B 34, 2470 (1986)); Ga in GaN, 23.7 against 19 eV (+25%, IEEE Trans. Nucl. Sci. (2002)). The median error is 19%, against a pass mark of 25%. Of the 13 pairs whose measured values differ by a factor of 1.5 or more, 11 are in the right order, against a mark of 80%, and the error in their log ratios is 32% of those ratios' size, against a mark of 50%. Our rule for an empty site was changed after InP's first results had been seen. That is 7 of the 14 atoms that were planned, and the rest were left out for their cost and their little use in chips. Indium in InP wasn't among them, as its two measurements disagree (3 to 4 eV, and 6.7), but our 10.4 eV is at least 55% over both, and with 6.7 the pairs' order would just miss its mark. Our damage may be among any element and has to last only a picosecond or less, whereas a measurement is put down to one element, and sees only defects that last far longer.", "crystal_in_r²SCAN": {"name": "AlSb (zinc blende structure)", "axes_in_which_directions_are_indexed_Å": {"a": [6.181, 0.0, 0.0], "b": [0.0, 6.181, 0.0], "c": [0.0, 0.0, 6.181]}, "volume_per_atom_Å³": 29.52, "masses_Da": {"Al": 26.98, "Sb": 121.76}, "shortest_distance_between_the_supercell's_images_Å": 18.0, "the_struck_atom's_bonds_Å": {"Al": [2.68, 2.68, 2.68, 2.68]}, "the_struck_atom's_Bader_charge": -1.7, "mean_Bader_charges": {"Al": 1.7, "Sb": -1.7}}, "direction": {"name": "random direction 4, along [1 0.08 0.09], 55° from pointing at a bonded neighbour", "unit_vector": [0.992, 0.084, 0.091], "atoms_near_its_line": [{"element": "Al", "ahead_Å": 1.52, "aside_Å": 2.2}, {"element": "Al", "ahead_Å": 1.55, "aside_Å": 2.19}, {"element": "Al", "ahead_Å": 4.87, "aside_Å": 1.6}]}, "threshold_displacement_energy_in_r²SCAN": {"for_any_lasting_damage": {"eV": 13.7, "between_eV": [13.1, 14.3]}, "for_a_vacancy_and_an_interstitial": {"eV": 13.7, "between_eV": [13.1, 14.3]}, "about": "Each is the middle of the two kicks that it lies between. The second needs an empty site: one that is left over when as many sites as possible are each given an atom of their own, within 0.8 of their shortest bond, or 0.65 for an atom of another element that has a nearer site. The second is usually sought up to three times the first, or 153 eV. The first also counts switched bonds and swapped atoms, if they cost over 0.5 eV. Either counts damage among any of the crystal's elements, and not only the struck one."}, "kicks_tried_in_r²SCAN": [{"kick_eV": 6.91, "outcome": "no damage: the crystal healed", "farthest_move_of_the_struck_atom_Å": 1.97, "most_kinetic_energy_of_another_atom_eV": 0.7, "fs": 249, "steps": 55, "drift_in_energy_as_percent_of_the_kick": 0.1}, {"kick_eV": 8.29, "outcome": "no damage: the crystal healed", "farthest_move_of_the_struck_atom_Å": 2.36, "most_kinetic_energy_of_another_atom_eV": 0.8, "fs": 548, "steps": 118, "drift_in_energy_as_percent_of_the_kick": 0.4}, {"kick_eV": 9.95, "outcome": "no damage: the crystal healed", "farthest_move_of_the_struck_atom_Å": 2.95, "most_kinetic_energy_of_another_atom_eV": 1.2, "fs": 424, "steps": 94, "drift_in_energy_as_percent_of_the_kick": -0.6}, {"kick_eV": 11.9, "outcome": "no damage: the crystal healed", "farthest_move_of_the_struck_atom_Å": 3.49, "most_kinetic_energy_of_another_atom_eV": 1.6, "fs": 433, "steps": 99, "drift_in_energy_as_percent_of_the_kick": -0.2}, {"kick_eV": 13.1, "outcome": "no damage: the crystal healed", "farthest_move_of_the_struck_atom_Å": 3.76, "most_kinetic_energy_of_another_atom_eV": 0.9, "fs": 499, "steps": 112, "drift_in_energy_as_percent_of_the_kick": -0.3}, {"kick_eV": 14.3, "outcome": "damage (empty sites: 1 Sb; atoms between sites or sharing one: 1 Al and 2 Sb)", "farthest_move_of_the_struck_atom_Å": 5.81, "most_kinetic_energy_of_another_atom_eV": 0.9, "stored_energy_eV": 7.29, "fs": 1135, "steps": 244, "drift_in_energy_as_percent_of_the_kick": -0.3}], "course_of_the_weakest_damaging_kick_in_r²SCAN": {"kick_eV": 14.3, "columns": ["fs", "the struck atom's distance from its site, Å", "its kinetic energy, eV", "the cell's potential energy, eV"], "rows": [[7.57, 0.36, 13.74, 0.55], [9.98, 0.47, 13.36, 0.91], [14.91, 0.69, 12.42, 1.74], [22.69, 1.03, 10.82, 2.88], [33.96, 1.47, 8.93, 4.08], [53.07, 2.14, 6.58, 6.55], [79.24, 2.91, 4.52, 8.39], [116.91, 3.67, 1.42, 10.54], [170.47, 4.07, 0.35, 11.01], [258.13, 4.33, 0.22, 11.07], [384.74, 4.81, 0.24, 10.56], [574.66, 5.35, 0.13, 10.16], [861.98, 5.25, 0.25, 9.26]], "highest_potential_energy": {"eV": 11.75, "as_percent_of_the_kick": 82, "fs": 219.2, "the_struck_atom's_distance_from_its_site_Å": 4.19}, "most_kinetic_energy_of_another_atom": {"element": "Sb", "eV": 0.92, "fs": 160.7}, "closest_approaches_Å": {"Al–Al": 2.44, "Al–Sb": 2.28, "Sb–Sb": 2.55}, "error_of_the_PAW_files_for_two_free_atoms_that_close_as_percent_of_the_kick": "No two atoms came within the range that was tested."}, "what_it_leaves_in_r²SCAN": {"kick_eV": 14.3, "the_struck_atom_ends": "sharing a site of Sb with an atom of Sb, 5.1 Å from its start", "empty_sites": [{"element": "Sb", "from_the_struck_atom's_site_Å": 0.0}], "atoms_out_of_place": 3, "those_atoms": [{"atom": "the struck Sb (number 1)", "moved_Å": 5.09, "nearest_site": "Sb", "from_that_site_Å": 1.66, "from_the_nearest_empty_site_or_its_periodic_image_Å": 5.09, "shares_that_site_with_number": 27, "neighbours_Å": [["Al", 2.55], ["Al", 2.77], ["Sb", 2.78], ["Al", 3.09], ["Al", 3.15], ["Sb", 3.16]]}, {"atom": "another Al (number 56)", "moved_Å": 1.39, "nearest_site": "Al", "from_that_site_Å": 1.39, "from_the_nearest_empty_site_or_its_periodic_image_Å": 2.44, "neighbours_Å": [["Al", 2.71], ["Sb", 2.72], ["Sb", 2.75], ["Sb", 2.77]]}, {"atom": "another Sb (number 27)", "moved_Å": 1.26, "nearest_site": "Sb", "from_that_site_Å": 1.26, "from_the_nearest_empty_site_or_its_periodic_image_Å": 7.02, "shares_that_site_with_number": 1, "neighbours_Å": [["Al", 2.6], ["Al", 2.69], ["Al", 2.7], ["Sb", 2.78], ["Sb", 3.45]]}], "atoms_that_took_a_like_atom's_site": 0, "stored_energy_eV": 7.29, "stored_as_percent_of_the_kick": 51}, "energies_by_method": {"about": "Single points in VASP, without spin, on the r²SCAN structures from the kick of 14.3 eV, each less the perfect cell's energy in the same method. They show how far the methods agree on the energies behind the threshold, and aren't thresholds themselves.", "potential_energy_of_its_highest_frame": {"r²SCAN": {"eV": 11.75}, "PBEsol": {"eV": 10.14, "percent_over_r²SCAN": -13.7}, "RPBE": {"eV": 10.68, "percent_over_r²SCAN": -9.1}, "HSE06": {"eV": 12.03, "percent_over_r²SCAN": 2.4}, "with_other_settings": {"r²SCAN on four k-points": {"eV": 11.67, "percent_over_r²SCAN": -0.7}}, "the_methods_agree_on_its_sign": true}, "energy_stored_in_the_relaxed_damage": {"r²SCAN": {"eV": 7.29}, "PBEsol": {"eV": 6.15, "percent_over_r²SCAN": -15.7}, "RPBE": {"eV": 6.66, "percent_over_r²SCAN": -8.7}, "HSE06": {"eV": 7.18, "percent_over_r²SCAN": -1.5}, "with_other_settings": {"r²SCAN on four k-points": {"eV": 7.21, "percent_over_r²SCAN": -1.1}}, "the_methods_agree_on_its_sign": true}, "spin": "In r²SCAN, a start from parallel moments on the atoms around the damage finds no lower state with spin."}, "projectiles_from_r²SCAN's_threshold_for_any_damage": {"about": "The least energy with which each could hand a free atom of this element 13.7 eV, in one head-on collision. These aren't a real ion's thresholds: it loses energy on its way in and pushes on several atoms at once, but in a compound can hand on more by way of another element's atom.", "ions_eV": {"H": 421.0, "He": 111.0, "B": 45.7, "F": 29.3, "Ar": 18.4, "As": 14.5, "Xe": 13.7}, "electron_keV": 508.0}, "structures": {"about": "Lengths are in Å, positions are Cartesian, and atoms are counted from 0.", "primitive_cell": {"symbols": ["Al", "Sb"], "cell": [[0.0, 3.0907, 3.0907], [3.0907, 0.0, 3.0907], [3.0907, 3.0907, 0.0]], "positions": [[0.0, 0.0, 0.0], [1.5453, 1.5453, 1.5453]]}, "struck_atom_of_the_primitive_cell": 1, "supercell_in_primitive_vectors": [[-5, 2, 2], [-2, 5, -1], [2, 1, -5]], "struck_atom_of_the_supercell": {"number": 1, "starts_at": [16.999, -10.817, -1.545]}, "supercell_after_the_kick_of_14.3_eV": {"symbols": ["Al", "Sb", "Al", "Sb", "Al", "Sb", "Al", "Sb", "Al", "Sb", "Al", "Sb", "Al", "Sb", "Al", "Sb", "Al", "Sb", "Al", "Sb", "Al", "Sb", "Al", "Sb", "Al", "Sb", "Al", "Sb", "Al", "Sb", "Al", "Sb", "Al", "Sb", "Al", "Sb", "Al", "Sb", "Al", "Sb", "Al", "Sb", "Al", "Sb", "Al", "Sb", "Al", "Sb", "Al", "Sb", "Al", "Sb", "Al", "Sb", "Al", "Sb", "Al", "Sb", "Al", "Sb", "Al", "Sb", "Al", "Sb", "Al", "Sb", "Al", "Sb", "Al", "Sb", "Al", "Sb", "Al", "Sb", "Al", "Sb", "Al", "Sb", "Al", "Sb", "Al", "Sb", "Al", "Sb", "Al", "Sb", "Al", "Sb", "Al", "Sb", "Al", "Sb", "Al", "Sb", "Al", "Sb", "Al", "Sb", "Al", "Sb", "Al", "Sb", "Al", "Sb", "Al", "Sb", "Al", "Sb", "Al", "Sb", "Al", "Sb", "Al", "Sb", "Al", "Sb", "Al", "Sb", "Al", "Sb", "Al", "Sb", "Al", "Sb", "Al", "Sb", "Al", "Sb", "Al", "Sb", "Al", "Sb", "Al", "Sb", "Al", "Sb", "Al", "Sb", "Al", "Sb", "Al", "Sb", "Al", "Sb"], "cell": [[12.3627, -9.272, -9.272], [12.3627, -9.272, 9.272], [-12.3627, -9.272, 9.272]], "positions": [[15.18, -12.68, -3.37], [21.96, -11.14, -0.47], [15.57, -15.42, 0.1], [17.18, -13.7, 1.32], [15.56, -18.51, 3.0], [17.03, -16.96, 4.6], [18.47, -15.34, 2.99], [20.08, -13.9, 4.59], [15.44, -21.64, 6.2], [17.0, -20.11, 7.75], [9.23, -9.25, -6.17], [10.81, -7.74, -4.63], [9.23, -12.34, -3.07], [10.79, -10.83, -1.55], [12.32, -9.29, -3.08], [13.91, -7.72, -1.6], [9.27, -15.45, 0.01], [10.83, -13.9, 1.54], [12.34, -12.35, -0.02], [13.92, -10.91, 1.59], [9.3, -18.54, 3.09], [10.8, -16.93, 4.6], [12.39, -15.43, 3.07], [13.93, -13.9, 4.62], [15.58, -12.48, 3.04], [16.91, -10.86, 4.73], [9.35, -21.84, 6.0], [11.58, -20.6, 6.87], [12.55, -18.36, 5.98], [13.95, -16.95, 7.74], [15.49, -15.43, 6.17], [17.02, -13.88, 7.73], [9.24, -24.69, 9.26], [10.81, -23.17, 10.81], [6.15, -9.27, -3.09], [7.71, -7.73, -1.56], [3.17, -15.55, 0.03], [4.64, -13.99, 1.63], [6.15, -12.4, 0.06], [7.72, -10.84, 1.55], [9.23, -9.3, -0.03], [10.84, -7.81, 1.47], [3.19, -18.54, 3.14], [4.77, -17.22, 4.87], [6.17, -15.57, 3.21], [7.72, -13.92, 4.64], [9.26, -12.38, 3.09], [10.82, -10.84, 4.64], [12.37, -9.3, 3.1], [13.93, -7.77, 4.64], [6.36, -18.88, 6.57], [7.7, -16.87, 7.76], [9.29, -15.41, 6.21], [10.84, -13.87, 7.73], [12.4, -12.36, 6.17], [13.87, -10.82, 7.78], [6.87, -20.75, 8.45], [7.4, -19.95, 11.03], [8.96, -18.12, 9.72], [10.89, -16.85, 10.95], [0.02, -12.44, -0.08], [1.5, -10.83, 1.5], [3.08, -9.29, 0.0], [4.64, -7.74, 1.53], [6.17, -6.18, -0.01], [7.74, -4.67, 1.54], [-0.01, -15.48, 3.08], [1.55, -13.96, 4.63], [3.05, -12.39, 3.07], [4.6, -10.83, 4.61], [6.16, -9.3, 3.08], [7.73, -7.77, 4.6], [3.16, -15.48, 6.14], [4.59, -13.84, 7.7], [6.18, -12.34, 6.16], [7.75, -10.81, 7.7], [9.3, -9.26, 6.17], [10.82, -7.71, 7.74], [2.81, -18.26, 9.59], [4.65, -16.9, 10.85], [6.14, -15.33, 9.24], [7.73, -13.88, 10.83], [9.27, -12.35, 9.27], [10.78, -10.8, 10.84], [5.98, -18.44, 12.58], [7.72, -16.96, 13.96], [0.01, -6.14, 0.0], [1.56, -4.61, 1.55], [3.11, -3.08, 0.01], [4.68, -1.55, 1.55], [-3.18, -12.29, 3.0], [-1.57, -10.83, 4.6], [0.0, -9.28, 3.1], [1.55, -7.73, 4.64], [3.08, -6.2, 3.07], [4.71, -4.67, 4.6], [-3.12, -15.45, 6.16], [-1.55, -13.93, 7.7], [-0.02, -12.39, 6.15], [1.5, -10.81, 7.7], [3.08, -9.28, 6.19], [4.61, -7.75, 7.73], [6.18, -6.27, 6.18], [7.7, -4.67, 7.63], [-0.01, -15.45, 9.26], [1.54, -13.89, 10.79], [3.06, -12.32, 9.25], [4.69, -10.82, 10.74], [6.23, -9.25, 9.24], [7.71, -7.69, 10.82], [3.04, -15.4, 12.4], [4.64, -13.9, 13.92], [6.17, -12.35, 12.36], [7.7, -10.8, 13.91], [3.05, -18.57, 15.52], [4.69, -17.06, 17.01], [-0.02, 0.01, 0.05], [1.59, 1.51, 1.59], [-3.09, -6.11, 3.16], [-1.54, -4.59, 4.7], [-0.02, -3.09, 3.09], [1.54, -1.51, 4.63], [-6.15, -12.36, 6.18], [-4.59, -10.84, 7.73], [-3.08, -9.28, 6.18], [-1.56, -7.73, 7.74], [-0.01, -6.2, 6.19], [1.55, -4.69, 7.8], [-3.06, -12.39, 9.28], [-1.53, -10.82, 10.82], [0.01, -9.26, 9.27], [1.57, -7.72, 10.8], [-3.08, -15.57, 12.27], [-1.48, -14.09, 13.75], [0.02, -12.36, 12.36], [1.69, -10.78, 13.79], [0.04, -15.49, 15.46], [1.65, -14.03, 17.03], [-6.19, -6.17, 6.22], [-4.65, -4.62, 7.76], [-6.12, -9.3, 9.28], [-4.63, -7.72, 10.84], [-6.11, -12.33, 12.36], [-4.54, -10.84, 13.93]]}}, "run_times": ["r²SCAN relaxation of the crystal's own cell in VASP (2 atoms): 74 s on 16 vCPUs (Intel Xeon).", "r²SCAN relaxation in VASP (144 atoms): 1,142 s on 32 vCPUs (AMD EPYC).", "a leg of a r²SCAN trajectory in VASP, 9 runs (144 atoms): 555 to 3,686 s each on 32 vCPUs (AMD EPYC, Intel Xeon).", "r²SCAN relaxation after a trajectory, in VASP (144 atoms): 975 s on 32 vCPUs (AMD EPYC).", "single points in VASP (r²SCAN, PBEsol, RPBE), 3 runs (144 atoms): 144 to 204 s each on 32 vCPUs (AMD EPYC).", "single point in VASP (r²SCAN), 4 runs (144 atoms): 194 to 855 s each on 32 vCPUs (AMD EPYC, Intel Xeon).", "single points in VASP (r²SCAN, HSE06), 3 runs (144 atoms): 1,514 to 2,442 s each on 32 vCPUs (AMD EPYC, Intel Xeon).", "r²SCAN single point in VASP, with Bader's charges by critic2 (144 atoms): 187 s on 32 vCPUs (AMD EPYC)."]}